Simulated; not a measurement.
{"title": "HF breaking the Si–Si back bond of (*Si)₂(*SiH)SiF, on Si(100)-(2×1), with one H on each dimer atom (strained by -2%)", "sort": "cleavage of a back bond", "process": "chemical etching, by neutral molecules or atoms in a vacuum, with no ions, light or solvent", "equation": "(*Si)₂(*SiH)SiF + HF(g) → (*Si)(*SiH)SiF₂ + *SiH", "notation": "A star marks an atom that is bound to the rest of the solid, a dot a dangling bond, and (g) one molecule or atom in the gas.", "surface": "Si(100)-(2×1), with one H on each dimer atom. The slab was compressed by 2% along both directions of its plane, and its held atoms kept their heights. On the reacting Si atom, F took the place of H.", "molecules": ["HF, hydrogen fluoride"], "series": [{"series": "A molecule breaks one of a surface atom's bonds (the etchant: HF; the surface: Si(100)-(2×1), with one H on each dimer atom; the site: 1; the bond: to *Si (a back bond); the atom's end groups: F; the atom's bonds to the solid: 3; the strain, in %: -2)", "what_changes": "the proton's relay", "here": "none"}, {"series": "A molecule breaks one of a surface atom's bonds (the etchant: HF; the proton's relay: none; the surface: Si(100)-(2×1), with one H on each dimer atom; the site: 1; the atom's end groups: F; the atom's bonds to the solid: 3; the strain, in %: -2; the kind of bond: one to the solid)", "what_changes": "the bond", "here": "to *Si (a back bond)"}, {"series": "A molecule breaks one of a surface atom's bonds (the etchant: HF; the proton's relay: none; the surface: Si(100)-(2×1), with one H on each dimer atom; the site: 1; the bond: to *Si (a back bond); the atom's end groups: F; the atom's bonds to the solid: 3)", "what_changes": "the strain, in %", "here": "-2"}], "method": {"slab": "The slab was cut from the bulk crystal, with 7 atomic layers and an H-capped back. The lowest 2 layers and their H are held. For this record DFT relaxed all but the 32 held atoms of the slab's 80 (Si₅₆H₂₃F), in a periodic cell of 10.65 by 10.65 Å at 90° (1.14 nm²) that is 25 Å high. The cell's sides and the held atoms' places were set beforehand, with our DFT code, another plane-wave PAW code.", "dft": "Plane-wave PAW DFT in VASP 6.6.1, with a cutoff of 500 eV, a 2×2 mesh of k-points shifted from Γ by 0.5 and 0.5 of a step, Gaussian smearing of 0.01 eV and a dipole correction. Each gas is one molecule in a box, at the same cutoff. The PAW datasets are VASP's F_GW_new, H_GW and Si, whose projectors are applied in real space on slabs. Structures were converged on r²SCAN+rVV10's own forces, to 0.03 eV/Å unless a doubt says otherwise, by our optimiser, in which a learned potential only chooses the next point. Each energy is then a single point from a fresh start, with its total moment held at a whole number. Where a closed shell on a slab had orbitals that polarise easily, or a narrow gap, a start with opposed moments was tried too, and a triplet if that won, if the gap was narrow or, in r²SCAN+rVV10, if one atom had filled and empty levels close together. A molecule with a small gap was tried at other total moments. Other methods began from r²SCAN+rVV10's moments, and on a slab kept an open shell's total. The lowest state is given, and that search can miss a lower one. The values in HSE06-D3(BJ), rev-vdW-DF2 and RPBE are such single points on r²SCAN+rVV10's structures, and not those methods' own minima or saddles. RPBE has no dispersion term, so can put a state that dispersion binds, as it does a large adsorbed molecule, far too high. Short launches in RPBE start each run, seed its spins, and print the charges of r²SCAN+rVV10's orbitals, which they then hold still. Their energies and forces, of which VASP can warn, aren't used. HSE06's exact exchange is on VASP's coarser grid (PRECFOCK = Fast), which by an estimate puts about 1% of such cases off by 0.02 to 0.05 eV, or over 10% of a small value.", "search": "Paths were searched with the potential PET-MAD (PET-MAD-S 1.6, learned from r²SCAN without spin), with D3(BJ) added. From 2 choices of reacting atoms it relaxed 96 poses with the bonds half made, tried to climb from 2 of them to saddles, and drove the bonds from 10 other starts, and found 12 paths, repeats included. 2 of the lowest paths were then tried in DFT. The record gives one that runs downhill from the gas if there is one, and otherwise the lowest, preferring those without side reactions. Each saddle has a negative curvature in DFT, and was followed down on both sides. A lower path, or another reaction altogether, may exist. Any barrier between the gas and the path's start wasn't searched for in DFT. Beside those counts, a second search from 22 new starts, with another learned potential, offered DFT one further path. The path that is given came from it. The lowest product was also sought by a second search, from new starts.", "clusters": "A value “on a cluster” is the slab's in HSE06-D3(BJ), plus the named method's less HSE06-D3(BJ)'s on H16F2Si9, which is cut from each structure around the reacting atoms, with H on its 12 cut bonds. A gas is its own cluster. Those runs are PySCF's, all-electron and scalar-relativistic (X2C), with density fitting and no counterpoise correction. The functionals are in x2c-TZVPPall with added diffuse functions, and the VV10 and rVV10 terms are evaluated on densities that were converged without them. Whatever the cluster leaves out, such as most of a molecule's binding by dispersion, stays the hybrid's. As a test of the cut, the change from r²SCAN+rVV10 to HSE06-D3(BJ) in the barrier differs by 0.00 eV between cluster and slab, or 0% of that value. In six steps of deposition, ωB97M-V's values on a cluster lay a mean 0.07 eV (6%) from its values on the whole slab in our DFT code, mostly binding more, and 0.19 eV (25%) for one adsorption.", "zero_point_terms": "They are harmonic, from the vibrations of 12 atoms at and around the reacting bonds, with all the others held. DFT's are from central differences of 0.03 Å, which soften the turning of an X–H, so that a free H₂'s or HF's reads up to about 200i cm⁻¹. "}, "known_errors": ["Where 17 saddles from the same search were set against experiments, mostly for small molecules on silicon and metals, r²SCAN+rVV10's energy from the gas was off by 0.38 eV on average (70% of their mean size), and too low in 16. Against seven measured activation energies of eliminations from silanes, halodisilanes and germanes in the gas, r²SCAN+rVV10 with zero-point terms was off by 0.18 eV on average (8%), and missed our mark on the changes between like reactions (0.28 eV off, or about 100% of their mean size). On those molecules ωB97M-V (7%) and CCSD(T) (5%) met our marks. The highest step of one atom's removal didn't predict the measured activation energies of eight whole etches of Si and SiO₂, and missed our mark. Three of those, all by halogens or their atoms, had a stage for which no path to a stable product was found, and the other five were off by 0.8 eV on average (about 80%). These checks, and any counts of repeated searches, are from calculations in our DFT code, another code. The quickest 26 of 28 steps that were searched afresh in both codes had the same sort of outcome, though in one a search found only a part of the path. Their r²SCAN+rVV10 barriers and other energies differed by a mean 0.018 eV (under 2%), and by at most 0.05 eV but for two reaction energies (0.13 and 0.28 eV), whose searches probably found different products. The other 2 weren't compared.", "In a random 44 steps with a whole barrier, a harder search from another seed moved that by a mean 0.04 eV (3%), and lowered no highest saddle by over 0.05 eV, but in two it found only a barrier 0.3 or 0.5 eV (5 or 48%) higher. Of eight with a partial or stray path, it lowered one by 1.05 eV (75% of those barriers' mean). Of 11 with no barrier, it gave a saddle in one. ", "Energies are electronic ones, extrapolated to no smearing, with no zero-point, thermal or entropy terms and no spin–orbit coupling. They hold for this slab and coverage, and the slab's size wasn't varied for this case."], "doubts": ["This is the flat monohydride, whereas a wafer that was last cleaned in HF is rougher and richer in H."], "reacting_bonds": {"mechanism_searched": "The reacting Si atom gains F, and the Si atom from which it parts gains H.", "site_and_mechanism": "directly", "bonds_to_form": ["Si49–F81", "Si41–H82"], "bonds_to_break": ["F81–H82", "Si49–Si41"]}, "outcome": "One saddle was found on the path.", "values": [{"quantity": "barrier", "definition": "The energy of the saddle less that of the path's start.", "eV": {"r²SCAN+rVV10": 1.59, "HSE06-D3(BJ)": 1.76, "rev-vdW-DF2": 1.52, "RPBE": 1.6, "ωB97M-V on a cluster": 1.82}, "agreement": "The slab's 3 methods with dispersion span 0.24 eV, or 15% of r²SCAN+rVV10's value.", "zero_point_term_to_add_eV": {"r²SCAN+rVV10": -0.15}}, {"quantity": "saddle's energy from the gas", "definition": "The energy of the saddle less that of the reactants apart. It's negative where the saddle lies below the gas's level.", "eV": {"r²SCAN+rVV10": 1.2, "HSE06-D3(BJ)": 1.44, "rev-vdW-DF2": 1.17, "RPBE": 1.56, "ωB97M-V on a cluster": 1.48}, "agreement": "The slab's 3 methods with dispersion agree on the sign, and span 0.27 eV, or 22% of r²SCAN+rVV10's value. RPBE, without dispersion, has the same sign as r²SCAN+rVV10.", "zero_point_term_to_add_eV": {"r²SCAN+rVV10": -0.08}}, {"quantity": "reverse barrier", "definition": "The energy of the saddle less that of the path's end.", "eV": {"r²SCAN+rVV10": 1.99, "HSE06-D3(BJ)": 2.0, "rev-vdW-DF2": 1.84, "RPBE": 1.84, "ωB97M-V on a cluster": 2.24}, "agreement": "The slab's 3 methods with dispersion span 0.16 eV, or 8% of r²SCAN+rVV10's value.", "zero_point_term_to_add_eV": {"r²SCAN+rVV10": -0.1}}, {"quantity": "adsorption energy", "definition": "The energy of the path's start less that of the reactants apart. It's negative where the gas binds, before it reacts. Only places near the reacting sites were searched.", "eV": {"r²SCAN+rVV10": -0.39, "HSE06-D3(BJ)": -0.32, "rev-vdW-DF2": -0.34, "RPBE": -0.04, "ωB97M-V on a cluster": -0.34}, "agreement": "The slab's 3 methods with dispersion agree on the sign, and span 0.07 eV, or 18% of r²SCAN+rVV10's value. RPBE, without dispersion, has the same sign as r²SCAN+rVV10.", "zero_point_term_to_add_eV": {"r²SCAN+rVV10": 0.07}}, {"quantity": "reaction energy", "definition": "The energy of the path's end less that of the reactants apart. It's negative where the step releases energy. The product is the minimum in which this path ends, and may not be the lowest.", "eV": {"r²SCAN+rVV10": -0.79, "HSE06-D3(BJ)": -0.56, "rev-vdW-DF2": -0.67, "RPBE": -0.28, "ωB97M-V on a cluster": -0.76}, "agreement": "The slab's 3 methods with dispersion agree on the sign, and span 0.23 eV, or 29% of r²SCAN+rVV10's value. RPBE, without dispersion, has the same sign as r²SCAN+rVV10.", "zero_point_term_to_add_eV": {"r²SCAN+rVV10": 0.02}}], "rate_constants": {"about": "log₁₀ of rates in s⁻¹ over one saddle at one site, by harmonic transition-state theory. Each takes its method's energies, and r²SCAN+rVV10's quantum vibrations of the atoms that the zero-point terms cover, with those under 50 cm⁻¹ raised to that. The spread is that of the methods with dispersion. It isn't the whole error, since tunnelling, other paths, anharmonic motion and the other atoms' entropy are left out. None is given where a barrier is too low for the theory, or from a molecule that the method binds by under 3kT. They haven't been checked against measurements, and aren't rates of growth or etching.", "tables": [{"of": "From the gas over the saddle. It's for a free site and an ideal gas at 1 Torr, and holds while adsorbed molecules mostly desorb again. None is given where they would mostly fill the site.", "rates": [{"celsius": 25, "log10_per_second": {"r²SCAN+rVV10": -15.8, "HSE06-D3(BJ)": -19.8, "rev-vdW-DF2": -15.3, "RPBE": -21.8, "ωB97M-V on a cluster": -20.5}, "spread_in_decades": 5.2}, {"celsius": 250, "log10_per_second": {"r²SCAN+rVV10": -7.7, "HSE06-D3(BJ)": -10.0, "rev-vdW-DF2": -7.4, "RPBE": -11.1, "ωB97M-V on a cluster": -10.4}, "spread_in_decades": 3.0}, {"celsius": 600, "log10_per_second": {"r²SCAN+rVV10": -3.3, "HSE06-D3(BJ)": -4.6, "rev-vdW-DF2": -3.1, "RPBE": -5.3, "ωB97M-V on a cluster": -4.9}, "spread_in_decades": 1.8}]}, {"of": "From the path's start over the saddle. The molecule can desorb instead, so this doesn't rank gases by how readily they react.", "rates": [{"celsius": 25, "log10_per_second": {"r²SCAN+rVV10": -11.9, "HSE06-D3(BJ)": -14.8, "rev-vdW-DF2": -10.7, "RPBE": null, "ωB97M-V on a cluster": -15.8}, "spread_in_decades": 5.1}, {"celsius": 250, "log10_per_second": {"r²SCAN+rVV10": -1.4, "HSE06-D3(BJ)": -3.1, "rev-vdW-DF2": -0.7, "RPBE": null, "ωB97M-V on a cluster": -3.6}, "spread_in_decades": 2.9}, {"celsius": 600, "log10_per_second": {"r²SCAN+rVV10": 4.2, "HSE06-D3(BJ)": 3.2, "rev-vdW-DF2": 4.6, "RPBE": null, "ωB97M-V on a cluster": 2.9}, "spread_in_decades": 1.7}]}, {"of": "Backwards from the path's end over the saddle.", "rates": [{"celsius": 25, "log10_per_second": {"r²SCAN+rVV10": -19.3, "HSE06-D3(BJ)": -19.4, "rev-vdW-DF2": -16.7, "RPBE": -16.7, "ωB97M-V on a cluster": -23.5}, "spread_in_decades": 6.8}, {"celsius": 250, "log10_per_second": {"r²SCAN+rVV10": -5.3, "HSE06-D3(BJ)": -5.4, "rev-vdW-DF2": -3.8, "RPBE": -3.8, "ωB97M-V on a cluster": -7.7}, "spread_in_decades": 3.9}, {"celsius": 600, "log10_per_second": {"r²SCAN+rVV10": 2.2, "HSE06-D3(BJ)": 2.1, "rev-vdW-DF2": 3.1, "RPBE": 3.1, "ωB97M-V on a cluster": 0.7}, "spread_in_decades": 2.4}]}]}, "notes": ["A separate search over sites and conformers found no product of this equation alone that lies more than 0.05 eV below this path's."], "states": {"about": "All of these are r²SCAN+rVV10's, unless a key names another method. An atom's number is its place in the cell, and a bonded neighbour is any atom within about 1.3 times the sum of the covalent radii, which at a saddle can be a mere contact. Energies count from the surface before the step, with any arriving gas far away. An imaginary wavenumber is from DFT's curvature along a direction that the optimiser's model gave, so its size is roughly a lower limit. Stiff vibrations are the harmonic ones above 1300 cm⁻¹, of the atoms around the reacting bonds alone. A slab's gap and edges are those of the whole thin slab at its k-points, surface states and underside included, so they aren't the material's own. Those points omit Γ, so they can overstate even the slab's gap, and serve only to compare states. Where a molecule has no bound empty level, its LUMO is a state of its box. The dipole is the whole cell's, and is positive where its positive end is on top. Bader's charges are left out where their basins were doubtful, and on a slab with covalent bonds between like atoms, where their signs can mislead. Hirshfeld's are on another scale, and are usually several times smaller. ", "in_order": [{"state": "the surface before the step", "is": "a minimum", "lengths_Å": {"Si49–Si41": 2.33}, "stiff_vibrations_per_cm": [2162, 2168], "bonded_neighbours_Å": {"Si41": "Si49 2.33, Si50 2.34, Si37 2.34, Si34 2.35", "Si49": "F80 1.62, Si41 2.33, Si48 2.33, Si52 2.40"}, "hirshfeld_charges_e": {"Si41": -0.01, "Si49": 0.18}, "gap_eV": {"r²SCAN+rVV10": 1.61, "HSE06-D3(BJ)": 2.07}, "band_edges_from_the_vacuum_eV": {"r²SCAN+rVV10": {"highest_filled": -5.24, "lowest_empty": -3.62}, "HSE06-D3(BJ)": {"highest_filled": -5.5, "lowest_empty": -3.43}}, "dipole_e_Å": -0.08}, {"state": "the arriving gas", "is": "a molecule of HF", "lengths_Å": {"F81–H82": 0.92}, "stiff_vibrations_per_cm": [4055], "bonded_neighbours_Å": {"F81": "H82 0.92", "H82": "F81 0.92"}, "hirshfeld_charges_e": {"F81": -0.22, "H82": 0.22}, "homo_lumo_gap_eV": {"r²SCAN+rVV10": 9.72, "HSE06-D3(BJ)": 10.73}}, {"state": "the path's start", "is": "a minimum", "energy_eV": -0.39, "lengths_Å": {"Si49–F81": 3.48, "Si41–H82": 3.24, "F81–H82": 0.94, "Si49–Si41": 2.33}, "stiff_vibrations_per_cm": [2163, 2182, 3720], "bonded_neighbours_Å": {"Si41": "Si49 2.33, Si50 2.34, Si37 2.34, Si34 2.35", "Si49": "F80 1.65, Si41 2.33, Si48 2.33, Si52 2.40", "F81": "H82 0.94", "H82": "F81 0.94"}, "hirshfeld_charges_e": {"Si41": -0.01, "Si49": 0.17, "F81": -0.19, "H82": 0.15}, "gap_eV": {"r²SCAN+rVV10": 1.61, "HSE06-D3(BJ)": 2.06}, "dipole_e_Å": -0.06}, {"state": "the saddle", "is": "a saddle", "energy_eV": 1.2, "lengths_Å": {"Si49–F81": 1.94, "Si41–H82": 1.79, "F81–H82": 1.15, "Si49–Si41": 2.68}, "angles_deg": {"H82–F81–Si49": 71, "Si41–Si49–F81": 76, "F81–H82–Si41": 166, "Si49–Si41–H82": 45}, "imaginary_wavenumber_per_cm": 833, "stiff_vibrations_per_cm": [1398, 2164, 2168], "bonded_neighbours_Å": {"Si41": "H82 1.79, Si37 2.33, Si50 2.34, Si34 2.37, Si49 2.68", "Si49": "F80 1.62, F81 1.94, Si48 2.33, Si52 2.43, Si41 2.68", "F81": "H82 1.15, Si49 1.94", "H82": "F81 1.15, Si41 1.79"}, "hirshfeld_charges_e": {"Si41": -0.01, "Si49": 0.25, "F81": -0.13, "H82": 0.05}, "gap_eV": {"r²SCAN+rVV10": 1.58, "HSE06-D3(BJ)": 2.03}, "dipole_e_Å": -0.17}, {"state": "the path's end", "is": "a minimum", "energy_eV": -0.79, "lengths_Å": {"Si49–F81": 1.6, "Si41–H82": 1.49, "F81–H82": 2.29, "Si49–Si41": 3.46}, "stiff_vibrations_per_cm": [2145, 2158, 2182], "bonded_neighbours_Å": {"Si41": "H82 1.49, Si37 2.31, Si34 2.32, Si50 2.33", "Si49": "F81 1.60, F80 1.62, Si52 2.38, Si48 2.40", "F81": "Si49 1.60", "H82": "Si41 1.49"}, "hirshfeld_charges_e": {"Si41": 0.05, "Si49": 0.33, "F81": -0.19, "H82": -0.09}, "gap_eV": {"r²SCAN+rVV10": 1.65, "HSE06-D3(BJ)": 2.11}, "dipole_e_Å": -0.18}]}, "structures": {"about": "Positions in Å of the reacting groups and the atoms that hold them, with the vacuum along +z. The minima and saddles are r²SCAN+rVV10's. The slab is periodic in its plane, so two bonded atoms may be printed a cell apart.", "the path's start": "Si34 2.66 8.00 12.54; Si37 5.33 5.32 12.30; Si41 4.08 6.61 13.79; Si48 1.38 3.92 13.79; Si49 3.17 4.82 14.97; Si50 5.83 7.50 15.06; Si52 4.86 3.13 15.04; F80 2.74 5.30 16.49; F81 2.62 7.91 16.48; H82 2.62 6.99 16.66", "the saddle": "Si34 2.69 8.01 12.52; Si37 5.30 5.28 12.32; Si41 4.07 6.59 13.82; Si48 1.38 3.90 13.78; Si49 3.00 4.62 15.28; Si50 5.83 7.51 15.05; Si52 4.91 3.14 15.05; F80 2.67 4.04 16.77; F81 2.12 6.22 15.96; H82 2.81 6.51 15.08", "the path's end": "Si34 2.65 8.06 12.44; Si37 5.33 5.31 12.26; Si41 4.09 6.69 13.64; Si48 1.39 3.88 13.96; Si49 2.99 4.15 15.73; Si50 5.76 7.48 15.05; Si52 4.98 3.00 15.11; F80 2.47 3.16 16.90; F81 3.10 5.52 16.56; H82 3.13 5.75 14.29"}, "run_times": ["search for the step's paths with the learned potential PET-MAD and D3(BJ) (82 atoms): 582 s on 16 vCPUs (AMD EPYC).", "starts for a second search with the learned potential PET-MAD and D3(BJ) (82 atoms): 211 s on 8 vCPUs (AMD EPYC).", "searches for saddles and their ends with a learned potential, and not DFT (82 atoms): 32 s on one shared H100.", "single points on a second search's paths with the learned potential PET-MAD and D3(BJ) (82 atoms): 34 s on 4 vCPUs (AMD EPYC).", "search for the lowest product with the learned potential PET-MAD and D3(BJ) (82 atoms): 223 s on 16 vCPUs (AMD EPYC).", "first guesses at the step's saddles with the learned potential PET-MAD and D3(BJ) (82 atoms): 346 s on 16 vCPUs (AMD EPYC).", "relaxations with a learned potential, and not DFT (82 atoms): 42 s on one shared H100.", "checks of the proposed structures with the learned potential PET-MAD and D3(BJ) (82 atoms): 17 s on 8 vCPUs (AMD EPYC).", "single points of a molecule or a capped cluster in HSE06-D3(BJ), ωB97M-V, r²SCAN+rVV10, in a triple-zeta basis, in PySCF, 4 runs (25 to 27 atoms): 221 to 262 s each on 16 vCPUs (AMD EPYC).", "single points of a molecule or a capped cluster in HSE06-D3(BJ), ωB97M-V, r²SCAN+rVV10, in a triple-zeta basis, in PySCF (2 atoms): 10 s on 8 vCPUs (AMD EPYC)."]}